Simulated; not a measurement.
{"formula": "Nd2Zr2O7", "space_group": "Fd-3m", "property": "the electronic and static permittivities, Born charges and optical vibrations at Γ", "method": {"name": "the dielectric response, starting from the crystal as relaxed in r²SCAN0", "program": "our DFT code", "run_in": "r²SCAN0", "by_quantity": ["birefringence: r²SCAN0, of the electrons alone, at long wavelengths; in size", "refractive index: r²SCAN0, of the electrons alone, at long wavelengths"], "in_general": "Perturbation theory gives the electronic permittivity and, except in most magnets, the Born charges. Where it can't take the ground state's functional, another stands in. Harmonic vibrations give the ions' part. Against measurements, r²SCAN's electronic permittivity was typically 5% off (HSE06's 2%), at worst 31% high or 66% low, and the top frequency 3%. Across 120 crystals, r²SCAN's static permittivity was typically 4% off below 20, and 21% above. Our DFT code gives the electrons' response and force constants. A repeat uses VASP. Our own scripts take slopes where runs give only forces or Berry phases, impose symmetry and sum rules, find the modes, and apply Gonze and Lee's formulas.", "caveats": ["Our DFT code calculated the response to a field and the vibrations at Γ by perturbation theory in r²SCAN0, for the relaxed crystal. The force constants come from a coarser k-mesh than usual, and are corrected by the change that r²SCAN shows between the two. The field's k-mesh was a little too coarse. So the response is corrected by two thirds of the change that r²SCAN shows from that mesh to a converged one, since HSE06's electronic permittivity changed by about that share in our tests.", "Our PAW files hold the 4f electrons of Nd in the core, as those of a trivalent ion, so its 4f moments and levels are left out unless a method treats that shell by name."]}, "structure": {"origin_choice": 2, "cell": {"a": 10.665}, "sites": [["Nd", "16c", 0, 0, 0], ["Zr", "16d", 0.5, 0.5, 0.5], ["O", "8a", 0.125, 0.125, 0.125], ["O", "48f", 0.4161, 0.125, 0.125]], "relaxed_in": "r²SCAN0", "starting_structure": "a measured one from the Crystallography Open Database"}, "values": {"electronic_permittivity": 3.99, "static_permittivity": 28.6, "refractive_index": 1.998, "birefringence": 0, "lowest_optical_vibration_at_Γ_in_cm⁻¹": 50, "highest_vibration_at_Γ_without_the_longitudinal_shift_in_cm⁻¹": 777, "highest_vibration_at_Γ_with_the_longitudinal_shift_in_cm⁻¹": 777}, "notes_on_the_results": {"notes": ["Our DFT code calculated the response to a field and the vibrations at Γ by perturbation theory in r²SCAN0, for the relaxed crystal. The force constants come from a coarser k-mesh than usual, and are corrected by the change that r²SCAN shows between the two. The field's k-mesh was a little too coarse. So the response is corrected by two thirds of the change that r²SCAN shows from that mesh to a converged one, since HSE06's electronic permittivity changed by about that share in our tests. Uncorrected, its mean is 3.92.", "Electronic permittivity ε∞, with the ions held: 3.99. Well below the gap and above the vibrations, the mean gives a refractive index of 1.998.", "Born charges in e, as means over directions: Nd +4.03, Zr +5.47 (principal values +4.80, +5.80 and +5.80), O1 −2.75, O2 −2.71 (principal values −3.81, −2.40 and −1.91).", "Static permittivity, with the ions free and the cell held: 28.6. Of the 24.6 that the ions add to the mean, 7.15 comes from the vibration at 202 cm⁻¹ (kinetic energy 51% Zr and 41% O), 6.90 from that at 340 cm⁻¹ (50% Zr and 41% O) and 5.37 from that at 130 cm⁻¹ (81% Nd and 11% O). The lowest vibration that adds 0.1 or more is at 100 cm⁻¹ (44% Nd, 43% Zr and 13% O), and adds 4.24. The polar vibrations' mean frequency, weighted by what each adds and taken over inverse squares, is 158 cm⁻¹.", "Optical vibrations at Γ, without the longitudinal shift, run from 50 to 777 cm⁻¹, and number 63. The lowest one's kinetic energy is 99% Nd, and the highest one's 100% O. With the field that a long polar wave brings, the polar vibrations reach 692 cm⁻¹ at most, so the highest frequency is still the 777 of one that isn't polar."]}, "run_times": {"this_calculation": ["Our DFT code, r²SCAN0 DFPT Γ-point phonons with their ground state (22 atoms, 16 k-points): 11 min on 16 vCPUs (Intel Xeon).", "Our DFT code, r²SCAN DFPT Γ-point phonons with their ground state, 2 runs (22 atoms): 73 s (16 k-points) and 2.4 min (3×3×3 k-mesh) on 16 vCPUs (Intel Xeon).", "Our DFT code, r²SCAN0 single point (22 atoms, 2×2×2 k-mesh): 30 s on 16 vCPUs (Intel Xeon).", "Our DFT code, r²SCAN0 DFPT permittivity and Born charges with their ground state (22 atoms, 2×2×2 k-mesh): 91 s on 16 vCPUs (AMD EPYC).", "Our DFT code, r²SCAN DFPT permittivity and Born charges with their ground state (22 atoms, 2×2×2 k-mesh): 40 s on 4 vCPUs (AMD EPYC).", "Our DFT code, r²SCAN DFPT permittivity and Born charges with their ground state (22 atoms, 3×3×3 k-mesh, 4×4×4 k-mesh for the field's response in a reduced basis): 2.4 min on 16 vCPUs (Intel Xeon).", "Together these used 5.0 vCPU-hours."]}}